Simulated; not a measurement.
{"series": "a molecule that passivates one dangling bond and frees an H atom (at H94, a dangling bond on Ga, backed by two Sb and one O) in a stack of Al₂O₃ on Ga-terminated GaSb(001), by the molecule", "what_changes": "the molecule", "about": "These values are gathered from the members' own records, and the series may have further members that aren't given here. A pair of members is compared in the methods that have both. The methods disagree on it if two put it in opposite orders, each by more than any stated margin, and it's otherwise too close to tell if one is within that margin. Signs are counted likewise. A percentage is null where the mean size is within the margin. Agreement between methods doesn't show that they're right.", "quantities": [{"quantity": "the barrier from the start, in eV", "methods_and_checks": ["Plane-wave PAW DFT, with waves that fade out about a cutoff of 510 eV and end at 561, the one k-point (¼, ¼, ¼) and 0.01 eV of Gaussian smearing. A learned potential proposed each route, and r²SCAN and HSE06 each relaxed its ends and its elastic band, unless a member's note says otherwise. The other hybrids are single points on HSE06's path, and the other functionals on r²SCAN's. Each member has its own lowest route, so the partner atoms can differ, as well as what the series changes. A route has a start and an end. Each is this route's own local minimum, with the reactants or the products side by side, and their lowest form can lie well under it. A site alone was relaxed once from the clean stack's structure, with no search for lower forms. Against 10 measured activation energies of H₂'s reaction with dangling bonds and of the H's loss, with zero-point terms, HSE06 was 0.35 eV off on average (16% of their size). That missed our marks, but beat predicting no change between like cases. The others' mean misses were: HISS 0.36 eV (17%), r²SCAN 0.39 eV (18%). At the Si and Ge of a channel, its barriers counted from H₂ in the gas were on average 0.33 eV too low (21%), and its energies to free an H atom 0.48 eV too high (18%). Some of the measured barriers count from H₂ dissolved in the oxide, which could move that first error by 0.1 eV (6%) either way. Those are all in Si, SiGe, SiC or SiO₂, and no other material's, passivant's or step's energy was checked."], "members": [{"member": "HF", "note": "In HSE06 and r²SCAN the H that is given off ends bonded to Ga85, and not as a free atom. In HSE06 and r²SCAN the program warned that an end may lie above its minimum, which would make the barrier from it too low. In HSE06 the path from the end has to climb at least 1.44 eV out of a well past the top, which is more than its barrier. So no rate is given that way. In HSE06 the path passes a well of at least 1.44 eV, so it is more than one step, and only one of its tops was climbed. In HSE06 the path dips at least 0.86 eV under its start on that side of the top, so the barrier from that dip is higher. In r²SCAN the path from the start has to climb at least 1.03 eV out of a well past the top, which is more than its barrier. So no rate is given that way. In r²SCAN the top still has the start's bonds unstretched. They change between other images, where a top of their own wasn't climbed, and could be higher. In r²SCAN the path passes a well of at least 1.03 eV, so it is more than one step, and only one of its tops was climbed. In r²SCAN the path dips at least 0.65 eV under its start on that side of the top, so the barrier from that dip is higher. In r²SCAN the path dips at least 0.68 eV under its end on that side of the top, so the barrier from that dip is higher. In r²SCAN another route's start, with the reactants placed otherwise, lies 0.16 eV under this one's, so the barrier from there is that much higher. In r²SCAN another route's end, with the products placed otherwise, lies 0.55 eV under this one's, so the barrier from there is that much higher.", "HSE06": 0.7, "HISS": 0.64, "LC-ωPBE": 0.52, "r²SCAN": 0.72, "r²SCAN+rVV10": 0.74, "RPBE": 0.83}, {"member": "H₂", "note": "In HSE06 and r²SCAN the H that is given off ends bonded to Ga85, and not as a free atom. In r²SCAN another route's end, with the products placed otherwise, lies 0.33 eV under this one's, so the barrier from there is that much higher.", "HSE06": 1.34, "HISS": 1.5, "LC-ωPBE": 1.71, "r²SCAN": 1.24, "r²SCAN+rVV10": 1.24, "RPBE": 1.26}, {"member": "H₂O", "note": "In HSE06 the H that is given off ends bonded to Ga82, and not as a free atom. In HSE06 and r²SCAN the path passes a well of at least 0.23 eV, so it is more than one step, and only one of its tops was climbed. In r²SCAN the H that is given off ends bonded to Sb73 and Ga82, and not as a free atom. In r²SCAN another route's start, with the reactants placed otherwise, lies 0.24 eV under this one's, so the barrier from there is that much higher. In r²SCAN another route's end, with the products placed otherwise, lies 0.13 eV under this one's, so the barrier from there is that much higher.", "HSE06": 0.49, "HISS": 0.53, "LC-ωPBE": 0.41, "r²SCAN": 0.41, "r²SCAN+rVV10": 0.42, "RPBE": 0.41}], "agreement": {"margin": 0.05, "all methods": {"on_each_member's_sign": {"agree": 3, "disagree": 0}, "on_each_pair's_order": {"agree": 3, "disagree": 0}}, "HISS against HSE06": {"on_each_member's_sign": {"agree": 3, "disagree": 0}, "on_each_pair's_order": {"agree": 3, "disagree": 0}, "mean_difference": 0.0467, "mean_absolute_difference_as_percent_of_the_mean_size": 10.3, "mean_absolute_difference_in_changes_between_members_as_percent_of_their_mean_size": 25.9}, "LC-ωPBE against HSE06": {"on_each_member's_sign": {"agree": 3, "disagree": 0}, "on_each_pair's_order": {"agree": 3, "disagree": 0}, "mean_difference": 0.0367, "mean_absolute_difference_as_percent_of_the_mean_size": 24.9, "mean_absolute_difference_in_changes_between_members_as_percent_of_their_mean_size": 64.7}, "r²SCAN against HSE06": {"on_each_member's_sign": {"agree": 3, "disagree": 0}, "on_each_pair's_order": {"agree": 3, "disagree": 0}, "mean_difference": -0.0533, "mean_absolute_difference_as_percent_of_the_mean_size": 7.9, "mean_absolute_difference_in_changes_between_members_as_percent_of_their_mean_size": 14.1}, "r²SCAN+rVV10 against HSE06": {"on_each_member's_sign": {"agree": 3, "disagree": 0}, "on_each_pair's_order": {"agree": 3, "disagree": 0}, "mean_difference": -0.0433, "mean_absolute_difference_as_percent_of_the_mean_size": 8.3, "mean_absolute_difference_in_changes_between_members_as_percent_of_their_mean_size": 16.5}, "RPBE against HSE06": {"on_each_member's_sign": {"agree": 3, "disagree": 0}, "on_each_pair's_order": {"agree": 3, "disagree": 0}, "mean_difference": -0.01, "mean_absolute_difference_as_percent_of_the_mean_size": 11.5, "mean_absolute_difference_in_changes_between_members_as_percent_of_their_mean_size": 24.7}}}, {"quantity": "the reverse barrier, in eV", "methods_and_checks": ["Plane-wave PAW DFT, with waves that fade out about a cutoff of 510 eV and end at 561, the one k-point (¼, ¼, ¼) and 0.01 eV of Gaussian smearing. A learned potential proposed each route, and r²SCAN and HSE06 each relaxed its ends and its elastic band, unless a member's note says otherwise. The other hybrids are single points on HSE06's path, and the other functionals on r²SCAN's. Each member has its own lowest route, so the partner atoms can differ, as well as what the series changes. A route has a start and an end. Each is this route's own local minimum, with the reactants or the products side by side, and their lowest form can lie well under it. A site alone was relaxed once from the clean stack's structure, with no search for lower forms. Against 10 measured activation energies of H₂'s reaction with dangling bonds and of the H's loss, with zero-point terms, HSE06 was 0.35 eV off on average (16% of their size). That missed our marks, but beat predicting no change between like cases. The others' mean misses were: HISS 0.36 eV (17%), r²SCAN 0.39 eV (18%). At the Si and Ge of a channel, its barriers counted from H₂ in the gas were on average 0.33 eV too low (21%), and its energies to free an H atom 0.48 eV too high (18%). Some of the measured barriers count from H₂ dissolved in the oxide, which could move that first error by 0.1 eV (6%) either way. Those are all in Si, SiGe, SiC or SiO₂, and no other material's, passivant's or step's energy was checked."], "members": [{"member": "HF", "note": "In HSE06 and r²SCAN the H that is given off ends bonded to Ga85, and not as a free atom. In HSE06 and r²SCAN the program warned that an end may lie above its minimum, which would make the barrier from it too low. In HSE06 the path from the end has to climb at least 1.44 eV out of a well past the top, which is more than its barrier. So no rate is given that way. In HSE06 the path passes a well of at least 1.44 eV, so it is more than one step, and only one of its tops was climbed. In HSE06 the path dips at least 0.86 eV under its start on that side of the top, so the barrier from that dip is higher. In r²SCAN the path from the start has to climb at least 1.03 eV out of a well past the top, which is more than its barrier. So no rate is given that way. In r²SCAN the top still has the start's bonds unstretched. They change between other images, where a top of their own wasn't climbed, and could be higher. In r²SCAN the path passes a well of at least 1.03 eV, so it is more than one step, and only one of its tops was climbed. In r²SCAN the path dips at least 0.65 eV under its start on that side of the top, so the barrier from that dip is higher. In r²SCAN the path dips at least 0.68 eV under its end on that side of the top, so the barrier from that dip is higher. In r²SCAN another route's start, with the reactants placed otherwise, lies 0.16 eV under this one's, so the barrier from there is that much higher. In r²SCAN another route's end, with the products placed otherwise, lies 0.55 eV under this one's, so the barrier from there is that much higher.", "HSE06": 0.89, "HISS": 1.08, "LC-ωPBE": 1.3, "r²SCAN": 0.98, "r²SCAN+rVV10": 0.95, "RPBE": 0.61}, {"member": "H₂", "note": "In HSE06 and r²SCAN the H that is given off ends bonded to Ga85, and not as a free atom. In r²SCAN another route's end, with the products placed otherwise, lies 0.33 eV under this one's, so the barrier from there is that much higher.", "HSE06": 0.92, "HISS": 1.21, "LC-ωPBE": 1.65, "r²SCAN": 0.79, "r²SCAN+rVV10": 0.76, "RPBE": 0.5}, {"member": "H₂O", "note": "In HSE06 the H that is given off ends bonded to Ga82, and not as a free atom. In HSE06 and r²SCAN the path passes a well of at least 0.23 eV, so it is more than one step, and only one of its tops was climbed. In r²SCAN the H that is given off ends bonded to Sb73 and Ga82, and not as a free atom. In r²SCAN another route's start, with the reactants placed otherwise, lies 0.24 eV under this one's, so the barrier from there is that much higher. In r²SCAN another route's end, with the products placed otherwise, lies 0.13 eV under this one's, so the barrier from there is that much higher.", "HSE06": 0.88, "HISS": 1.05, "LC-ωPBE": 1.04, "r²SCAN": 0.86, "r²SCAN+rVV10": 0.83, "RPBE": 0.57}], "agreement": {"margin": 0.05, "all methods": {"on_each_member's_sign": {"agree": 3, "disagree": 0}, "on_each_pair's_order": {"agree": 0, "disagree": 2, "too_close_to_tell": 1}}, "HISS against HSE06": {"on_each_member's_sign": {"agree": 3, "disagree": 0}, "on_each_pair's_order": {"agree": 0, "disagree": 0, "too_close_to_tell": 3}, "mean_difference": 0.217, "mean_absolute_difference_as_percent_of_the_mean_size": 24.2, "mean_absolute_difference_in_changes_between_members_as_percent_of_their_mean_size": null}, "LC-ωPBE against HSE06": {"on_each_member's_sign": {"agree": 3, "disagree": 0}, "on_each_pair's_order": {"agree": 0, "disagree": 0, "too_close_to_tell": 3}, "mean_difference": 0.433, "mean_absolute_difference_as_percent_of_the_mean_size": 48.3, "mean_absolute_difference_in_changes_between_members_as_percent_of_their_mean_size": null}, "r²SCAN against HSE06": {"on_each_member's_sign": {"agree": 3, "disagree": 0}, "on_each_pair's_order": {"agree": 0, "disagree": 0, "too_close_to_tell": 3}, "mean_difference": -0.02, "mean_absolute_difference_as_percent_of_the_mean_size": 8.9, "mean_absolute_difference_in_changes_between_members_as_percent_of_their_mean_size": null}, "r²SCAN+rVV10 against HSE06": {"on_each_member's_sign": {"agree": 3, "disagree": 0}, "on_each_pair's_order": {"agree": 0, "disagree": 0, "too_close_to_tell": 3}, "mean_difference": -0.05, "mean_absolute_difference_as_percent_of_the_mean_size": 10.0, "mean_absolute_difference_in_changes_between_members_as_percent_of_their_mean_size": null}, "RPBE against HSE06": {"on_each_member's_sign": {"agree": 3, "disagree": 0}, "on_each_pair's_order": {"agree": 0, "disagree": 0, "too_close_to_tell": 3}, "mean_difference": -0.337, "mean_absolute_difference_as_percent_of_the_mean_size": 37.5, "mean_absolute_difference_in_changes_between_members_as_percent_of_their_mean_size": null}}}, {"quantity": "the reaction energy, in eV", "methods_and_checks": ["Plane-wave PAW DFT, with waves that fade out about a cutoff of 510 eV and end at 561, the one k-point (¼, ¼, ¼) and 0.01 eV of Gaussian smearing. A learned potential proposed each route, and r²SCAN and HSE06 each relaxed its ends and its elastic band, unless a member's note says otherwise. The other hybrids are single points on HSE06's path, and the other functionals on r²SCAN's. Each member has its own lowest route, so the partner atoms can differ, as well as what the series changes. A route has a start and an end. Each is this route's own local minimum, with the reactants or the products side by side, and their lowest form can lie well under it. A site alone was relaxed once from the clean stack's structure, with no search for lower forms. Against 10 measured activation energies of H₂'s reaction with dangling bonds and of the H's loss, with zero-point terms, HSE06 was 0.35 eV off on average (16% of their size). That missed our marks, but beat predicting no change between like cases. The others' mean misses were: HISS 0.36 eV (17%), r²SCAN 0.39 eV (18%). At the Si and Ge of a channel, its barriers counted from H₂ in the gas were on average 0.33 eV too low (21%), and its energies to free an H atom 0.48 eV too high (18%). Some of the measured barriers count from H₂ dissolved in the oxide, which could move that first error by 0.1 eV (6%) either way. Those are all in Si, SiGe, SiC or SiO₂, and no other material's, passivant's or step's energy was checked."], "members": [{"member": "HF", "note": "In HSE06 and r²SCAN the H that is given off ends bonded to Ga85, and not as a free atom. In HSE06 and r²SCAN the program warned that an end may lie above its minimum, which would make the barrier from it too low. In HSE06 the path from the end has to climb at least 1.44 eV out of a well past the top, which is more than its barrier. So no rate is given that way. In HSE06 the path passes a well of at least 1.44 eV, so it is more than one step, and only one of its tops was climbed. In HSE06 the path dips at least 0.86 eV under its start on that side of the top, so the barrier from that dip is higher. In r²SCAN the path from the start has to climb at least 1.03 eV out of a well past the top, which is more than its barrier. So no rate is given that way. In r²SCAN the top still has the start's bonds unstretched. They change between other images, where a top of their own wasn't climbed, and could be higher. In r²SCAN the path passes a well of at least 1.03 eV, so it is more than one step, and only one of its tops was climbed. In r²SCAN the path dips at least 0.65 eV under its start on that side of the top, so the barrier from that dip is higher. In r²SCAN the path dips at least 0.68 eV under its end on that side of the top, so the barrier from that dip is higher. In r²SCAN another route's start, with the reactants placed otherwise, lies 0.16 eV under this one's, so the barrier from there is that much higher. In r²SCAN another route's end, with the products placed otherwise, lies 0.55 eV under this one's, so the barrier from there is that much higher.", "HSE06": -0.19, "HISS": -0.44, "LC-ωPBE": -0.77, "r²SCAN": -0.26, "r²SCAN+rVV10": -0.21, "RPBE": 0.21}, {"member": "H₂", "note": "In HSE06 and r²SCAN the H that is given off ends bonded to Ga85, and not as a free atom. In r²SCAN another route's end, with the products placed otherwise, lies 0.33 eV under this one's, so the barrier from there is that much higher.", "HSE06": 0.42, "HISS": 0.29, "LC-ωPBE": 0.06, "r²SCAN": 0.45, "r²SCAN+rVV10": 0.48, "RPBE": 0.76}, {"member": "H₂O", "note": "In HSE06 the H that is given off ends bonded to Ga82, and not as a free atom. In HSE06 and r²SCAN the path passes a well of at least 0.23 eV, so it is more than one step, and only one of its tops was climbed. In r²SCAN the H that is given off ends bonded to Sb73 and Ga82, and not as a free atom. In r²SCAN another route's start, with the reactants placed otherwise, lies 0.24 eV under this one's, so the barrier from there is that much higher. In r²SCAN another route's end, with the products placed otherwise, lies 0.13 eV under this one's, so the barrier from there is that much higher.", "HSE06": -0.38, "HISS": -0.53, "LC-ωPBE": -0.63, "r²SCAN": -0.44, "r²SCAN+rVV10": -0.41, "RPBE": -0.16}], "agreement": {"margin": 0.05, "all methods": {"on_each_member's_sign": {"agree": 2, "disagree": 1}, "on_each_pair's_order": {"agree": 2, "disagree": 1}}, "HISS against HSE06": {"on_each_member's_sign": {"agree": 3, "disagree": 0}, "on_each_pair's_order": {"agree": 3, "disagree": 0}, "mean_difference": -0.177, "mean_absolute_difference_as_percent_of_the_mean_size": 53.5, "mean_absolute_difference_in_changes_between_members_as_percent_of_their_mean_size": 15.0}, "LC-ωPBE against HSE06": {"on_each_member's_sign": {"agree": 3, "disagree": 0}, "on_each_pair's_order": {"agree": 2, "disagree": 1}, "mean_difference": -0.397, "mean_absolute_difference_as_percent_of_the_mean_size": 120.2, "mean_absolute_difference_in_changes_between_members_as_percent_of_their_mean_size": 41.3}, "r²SCAN against HSE06": {"on_each_member's_sign": {"agree": 3, "disagree": 0}, "on_each_pair's_order": {"agree": 3, "disagree": 0}, "mean_difference": -0.0333, "mean_absolute_difference_as_percent_of_the_mean_size": 16.2, "mean_absolute_difference_in_changes_between_members_as_percent_of_their_mean_size": 12.5}, "r²SCAN+rVV10 against HSE06": {"on_each_member's_sign": {"agree": 3, "disagree": 0}, "on_each_pair's_order": {"agree": 3, "disagree": 0}, "mean_difference": 0.00333, "mean_absolute_difference_as_percent_of_the_mean_size": 11.1, "mean_absolute_difference_in_changes_between_members_as_percent_of_their_mean_size": 11.2}, "RPBE against HSE06": {"on_each_member's_sign": {"agree": 2, "disagree": 1}, "on_each_pair's_order": {"agree": 3, "disagree": 0}, "mean_difference": 0.32, "mean_absolute_difference_as_percent_of_the_mean_size": 97.0, "mean_absolute_difference_in_changes_between_members_as_percent_of_their_mean_size": 22.5}}}, {"quantity": "the top's height over the separated reactants, with the site neutral, any molecule in the gas and any carrier at the band edge of GaSb, in eV", "methods_and_checks": ["Plane-wave PAW DFT, with waves that fade out about a cutoff of 510 eV and end at 561, the one k-point (¼, ¼, ¼) and 0.01 eV of Gaussian smearing. A learned potential proposed each route, and r²SCAN and HSE06 each relaxed its ends and its elastic band, unless a member's note says otherwise. The other hybrids are single points on HSE06's path, and the other functionals on r²SCAN's. Each member has its own lowest route, so the partner atoms can differ, as well as what the series changes. A route has a start and an end. Each is this route's own local minimum, with the reactants or the products side by side, and their lowest form can lie well under it. A site alone was relaxed once from the clean stack's structure, with no search for lower forms. Against 10 measured activation energies of H₂'s reaction with dangling bonds and of the H's loss, with zero-point terms, HSE06 was 0.35 eV off on average (16% of their size). That missed our marks, but beat predicting no change between like cases. The others' mean misses were: HISS 0.36 eV (17%), r²SCAN 0.39 eV (18%). At the Si and Ge of a channel, its barriers counted from H₂ in the gas were on average 0.33 eV too low (21%), and its energies to free an H atom 0.48 eV too high (18%). Some of the measured barriers count from H₂ dissolved in the oxide, which could move that first error by 0.1 eV (6%) either way. Those are all in Si, SiGe, SiC or SiO₂, and no other material's, passivant's or step's energy was checked."], "members": [{"member": "HF", "note": "In HSE06 and r²SCAN the H that is given off ends bonded to Ga85, and not as a free atom. In HSE06 and r²SCAN the program warned that an end may lie above its minimum, which would make the barrier from it too low. In HSE06 the path from the end has to climb at least 1.44 eV out of a well past the top, which is more than its barrier. So no rate is given that way. In HSE06 the path passes a well of at least 1.44 eV, so it is more than one step, and only one of its tops was climbed. In HSE06 the path dips at least 0.86 eV under its start on that side of the top, so the barrier from that dip is higher. In r²SCAN the path from the start has to climb at least 1.03 eV out of a well past the top, which is more than its barrier. So no rate is given that way. In r²SCAN the top still has the start's bonds unstretched. They change between other images, where a top of their own wasn't climbed, and could be higher. In r²SCAN the path passes a well of at least 1.03 eV, so it is more than one step, and only one of its tops was climbed. In r²SCAN the path dips at least 0.65 eV under its start on that side of the top, so the barrier from that dip is higher. In r²SCAN the path dips at least 0.68 eV under its end on that side of the top, so the barrier from that dip is higher. In r²SCAN another route's start, with the reactants placed otherwise, lies 0.16 eV under this one's, so the barrier from there is that much higher. In r²SCAN another route's end, with the products placed otherwise, lies 0.55 eV under this one's, so the barrier from there is that much higher.", "HSE06": 0.73, "HISS": 0.64, "LC-ωPBE": 0.54, "r²SCAN": 0.55, "r²SCAN+rVV10": 0.4, "RPBE": 1.24}, {"member": "H₂", "note": "In HSE06 and r²SCAN the H that is given off ends bonded to Ga85, and not as a free atom. In r²SCAN another route's end, with the products placed otherwise, lies 0.33 eV under this one's, so the barrier from there is that much higher.", "HSE06": 1.63, "HISS": 1.74, "LC-ωPBE": 1.95, "r²SCAN": 1.45, "r²SCAN+rVV10": 1.34, "RPBE": 1.81}, {"member": "H₂O", "note": "In HSE06 the H that is given off ends bonded to Ga82, and not as a free atom. In HSE06 and r²SCAN the path passes a well of at least 0.23 eV, so it is more than one step, and only one of its tops was climbed. In r²SCAN the H that is given off ends bonded to Sb73 and Ga82, and not as a free atom. In r²SCAN another route's start, with the reactants placed otherwise, lies 0.24 eV under this one's, so the barrier from there is that much higher. In r²SCAN another route's end, with the products placed otherwise, lies 0.13 eV under this one's, so the barrier from there is that much higher.", "HSE06": 0.81, "HISS": 0.75, "LC-ωPBE": 0.53, "r²SCAN": 0.49, "r²SCAN+rVV10": 0.28, "RPBE": 1.38}], "agreement": {"margin": 0.05, "all methods": {"on_each_member's_sign": {"agree": 3, "disagree": 0}, "on_each_pair's_order": {"agree": 2, "disagree": 1}}, "HISS against HSE06": {"on_each_member's_sign": {"agree": 3, "disagree": 0}, "on_each_pair's_order": {"agree": 3, "disagree": 0}, "mean_difference": -0.0133, "mean_absolute_difference_as_percent_of_the_mean_size": 8.2, "mean_absolute_difference_in_changes_between_members_as_percent_of_their_mean_size": 22.2}, "LC-ωPBE against HSE06": {"on_each_member's_sign": {"agree": 3, "disagree": 0}, "on_each_pair's_order": {"agree": 2, "disagree": 0, "too_close_to_tell": 1}, "mean_difference": -0.05, "mean_absolute_difference_as_percent_of_the_mean_size": 24.9, "mean_absolute_difference_in_changes_between_members_as_percent_of_their_mean_size": 66.7}, "r²SCAN against HSE06": {"on_each_member's_sign": {"agree": 3, "disagree": 0}, "on_each_pair's_order": {"agree": 2, "disagree": 1}, "mean_difference": -0.227, "mean_absolute_difference_as_percent_of_the_mean_size": 21.5, "mean_absolute_difference_in_changes_between_members_as_percent_of_their_mean_size": 15.6}, "r²SCAN+rVV10 against HSE06": {"on_each_member's_sign": {"agree": 3, "disagree": 0}, "on_each_pair's_order": {"agree": 2, "disagree": 1}, "mean_difference": -0.383, "mean_absolute_difference_as_percent_of_the_mean_size": 36.3, "mean_absolute_difference_in_changes_between_members_as_percent_of_their_mean_size": 26.7}, "RPBE against HSE06": {"on_each_member's_sign": {"agree": 3, "disagree": 0}, "on_each_pair's_order": {"agree": 3, "disagree": 0}, "mean_difference": 0.42, "mean_absolute_difference_as_percent_of_the_mean_size": 39.7, "mean_absolute_difference_in_changes_between_members_as_percent_of_their_mean_size": 43.3}}}, {"quantity": "the reaction energy between the separated reactants and products, in eV", "methods_and_checks": ["Plane-wave PAW DFT, with waves that fade out about a cutoff of 510 eV and end at 561, the one k-point (¼, ¼, ¼) and 0.01 eV of Gaussian smearing. A learned potential proposed each route, and r²SCAN and HSE06 each relaxed its ends and its elastic band, unless a member's note says otherwise. The other hybrids are single points on HSE06's path, and the other functionals on r²SCAN's. Each member has its own lowest route, so the partner atoms can differ, as well as what the series changes. A route has a start and an end. Each is this route's own local minimum, with the reactants or the products side by side, and their lowest form can lie well under it. A site alone was relaxed once from the clean stack's structure, with no search for lower forms. Against 10 measured activation energies of H₂'s reaction with dangling bonds and of the H's loss, with zero-point terms, HSE06 was 0.35 eV off on average (16% of their size). That missed our marks, but beat predicting no change between like cases. The others' mean misses were: HISS 0.36 eV (17%), r²SCAN 0.39 eV (18%). At the Si and Ge of a channel, its barriers counted from H₂ in the gas were on average 0.33 eV too low (21%), and its energies to free an H atom 0.48 eV too high (18%). Some of the measured barriers count from H₂ dissolved in the oxide, which could move that first error by 0.1 eV (6%) either way. Those are all in Si, SiGe, SiC or SiO₂, and no other material's, passivant's or step's energy was checked."], "members": [{"member": "HF", "note": "In HSE06 and r²SCAN the H that is given off ends bonded to Ga85, and not as a free atom. In HSE06 and r²SCAN the program warned that an end may lie above its minimum, which would make the barrier from it too low. In HSE06 the path from the end has to climb at least 1.44 eV out of a well past the top, which is more than its barrier. So no rate is given that way. In HSE06 the path passes a well of at least 1.44 eV, so it is more than one step, and only one of its tops was climbed. In HSE06 the path dips at least 0.86 eV under its start on that side of the top, so the barrier from that dip is higher. In r²SCAN the path from the start has to climb at least 1.03 eV out of a well past the top, which is more than its barrier. So no rate is given that way. In r²SCAN the top still has the start's bonds unstretched. They change between other images, where a top of their own wasn't climbed, and could be higher. In r²SCAN the path passes a well of at least 1.03 eV, so it is more than one step, and only one of its tops was climbed. In r²SCAN the path dips at least 0.65 eV under its start on that side of the top, so the barrier from that dip is higher. In r²SCAN the path dips at least 0.68 eV under its end on that side of the top, so the barrier from that dip is higher. In r²SCAN another route's start, with the reactants placed otherwise, lies 0.16 eV under this one's, so the barrier from there is that much higher. In r²SCAN another route's end, with the products placed otherwise, lies 0.55 eV under this one's, so the barrier from there is that much higher.", "HSE06": 0.79, "HISS": 0.56, "LC-ωPBE": 0.28, "r²SCAN": 0.69, "r²SCAN+rVV10": 0.62, "RPBE": 1.35}, {"member": "H₂", "note": "In HSE06 and r²SCAN the H that is given off ends bonded to Ga85, and not as a free atom. In r²SCAN another route's end, with the products placed otherwise, lies 0.33 eV under this one's, so the barrier from there is that much higher.", "HSE06": 1.63, "HISS": 1.49, "LC-ωPBE": 1.31, "r²SCAN": 1.73, "r²SCAN+rVV10": 1.7, "RPBE": 2.01}], "agreement": {"margin": 0.05, "all methods": {"on_each_member's_sign": {"agree": 2, "disagree": 0}, "on_each_pair's_order": {"agree": 1, "disagree": 0}}, "HISS against HSE06": {"on_each_member's_sign": {"agree": 2, "disagree": 0}, "on_each_pair's_order": {"agree": 1, "disagree": 0}, "mean_difference": -0.185, "mean_absolute_difference_as_percent_of_the_mean_size": 15.3, "mean_absolute_difference_in_changes_between_members_as_percent_of_their_mean_size": 10.7}, "LC-ωPBE against HSE06": {"on_each_member's_sign": {"agree": 2, "disagree": 0}, "on_each_pair's_order": {"agree": 1, "disagree": 0}, "mean_difference": -0.415, "mean_absolute_difference_as_percent_of_the_mean_size": 34.3, "mean_absolute_difference_in_changes_between_members_as_percent_of_their_mean_size": 22.6}, "r²SCAN against HSE06": {"on_each_member's_sign": {"agree": 2, "disagree": 0}, "on_each_pair's_order": {"agree": 1, "disagree": 0}, "mean_difference": 0.0, "mean_absolute_difference_as_percent_of_the_mean_size": 8.3, "mean_absolute_difference_in_changes_between_members_as_percent_of_their_mean_size": 23.8}, "r²SCAN+rVV10 against HSE06": {"on_each_member's_sign": {"agree": 2, "disagree": 0}, "on_each_pair's_order": {"agree": 1, "disagree": 0}, "mean_difference": -0.05, "mean_absolute_difference_as_percent_of_the_mean_size": 9.9, "mean_absolute_difference_in_changes_between_members_as_percent_of_their_mean_size": 28.6}, "RPBE against HSE06": {"on_each_member's_sign": {"agree": 2, "disagree": 0}, "on_each_pair's_order": {"agree": 1, "disagree": 0}, "mean_difference": 0.47, "mean_absolute_difference_as_percent_of_the_mean_size": 38.8, "mean_absolute_difference_in_changes_between_members_as_percent_of_their_mean_size": 21.4}}}]}